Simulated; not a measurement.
{"formula": "Mg2Pd5Te", "space_group": "Pbam", "property": "Bader charges", "method": {"name": "r²SCAN, with Bader's analysis of the density", "program": "our DFT code", "known_error": "In our tests on over 100 crystals, our DFT code's and VASP's mean charges of an element differed by 0.01 e in the median, and by about 0.3 e at most, in perchlorates, where our DFT code's match a calculation with all the electrons."}, "notes": ["A Bader charge is not an oxidation state: in a salt it's usually smaller, and in an alloy it also counts how the atoms share the space.", "Our own script averages the atoms' charges, and gives any maximum of the density on a bond between two like atoms of a non-metal or metalloid to those atoms.", "Electrons between the atoms, as in an electride, count as an atom's unless the density has a maximum there.", "The values leave out spin–orbit coupling."], "values": {"mean_charges_e": {"Mg": 1.61, "Pd": -0.64, "Te": -0.01}, "mean_basin_volumes_Å3": {"Mg": 5.6, "Pd": 19.5, "Te": 21.0}}, "structure": {"cell": {"a": 5.631, "b": 11.002, "c": 4.186}, "sites": [["Mg", "4g", 0.1789, 0.1435, 0], ["Pd", "2b", 0, 0, 0.5], ["Pd", "4g", 0.208, 0.386, 0], ["Pd", "4h", 0.0625, 0.746, 0.5], ["Te", "2d", 0, 0.5, 0.5]], "relaxed_in": "r²SCAN", "starting_structure": "a calculated one from the Alexandria database"}, "ground_state": {"method": "r²SCAN", "program": "our DFT code", "energy_above_hull_meV_per_atom": 16, "magnetic_order": "none"}, "run_times": {"this_property": ["Our DFT code, r²SCAN single point with Bader charges (16 atoms, 378 k-points): 20 s on 16 vCPUs (AMD EPYC)."]}}